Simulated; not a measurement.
{"formula": "AsS", "space_group": "C2/m", "property": "orbital make-up of the electronic states", "method": {"name": "r²SCAN+rVV10, with Löwdin's projections of the states", "program": "our DFT code", "known_error": "In our tests on 61 crystals, our DFT code and VASP agreed within 0.05 eV on a centre and 1 point on a share nine times in ten, but another choice of orbitals often changes a share by 10 to 60% of itself, and typically moves a centre by 0.1 eV, or by 0.3 for an early metal's d and 0.7 for a metal's p."}, "notes": ["Our DFT code projects the states on free atoms' orbitals, made orthogonal by Löwdin's method, and our own script averages over energy, so counts and shares are approximate.", "A shell's centre is the mean energy of the middle 80% of its filled states, over all its element's atoms, and its marks are the means around their 10% and 90% points. Its count includes its share of the bonds, so a formally empty shell has one too.", "Energies are from the valence-band top, and states are counted down to −17 eV. A shell may have gaps between its marks, so its centre is a mean and needn't be a level. Weight in a distant band can pull a mark far out, and the centre too.", "The shares of the highest filled and the lowest empty state are means over any states that are degenerate with them. Those within 0.3 eV can differ, since a flatter band nearby can outweigh that state.", "The rest of the states lies in shells that aren't named, such as most elements' outer s, or in no orbital, as between the atoms."], "caution": "The crystal's structure or ground state is in some doubt; see the notes after the results.", "values": {"filled_shells": {"As 4s": {"electrons_per_atom": 1.8, "centre_eV": -11.28, "lower_mark_eV": -16.2, "upper_mark_eV": -3.9}, "As 4p": {"electrons_per_atom": 2.9, "centre_eV": null, "lower_mark_eV": null, "upper_mark_eV": -1.9}, "S 3p": {"electrons_per_atom": 4.4, "centre_eV": -4.15, "lower_mark_eV": -8.1, "upper_mark_eV": -1.9}}, "shares_within_0.3_eV_of_the_valence_band_top_percent": {"S 3p": 48, "As 4p": 44, "As 4s": 3, "the rest": 4}, "shares_within_0.3_eV_of_the_conduction_band_bottom_percent": {"As 4p": 50, "S 3p": 30, "As 4s": 6, "the rest": 14}, "shares_of_the_highest_filled_state_percent": {"S 3p": 47, "As 4p": 46, "As 4s": 3, "the rest": 5}, "shares_of_the_lowest_empty_state_percent": {"As 4p": 51, "S 3p": 22, "As 4s": 8, "the rest": 19}}, "structure": {"cell": {"a": 12.888, "b": 3.338, "c": 4.606, "beta": 100.95}, "sites": [["As", "4i", 0.0848, 0, 0.41], ["S", "4i", 0.3467, 0, 0.272]], "relaxed_in": "r²SCAN+rVV10", "starting_structure": "a calculated one from the Alexandria database"}, "ground_state": {"method": "r²SCAN+rVV10", "program": "our DFT code", "energy_above_hull_meV_per_atom": 65, "magnetic_order": "none"}, "notes_on_the_results": {"notes": ["Part of As 4p lies far down, among the s bands, which pull its lower mark down to −12.3 eV, and can pull its centre too, which comes out at −5.09 eV, so neither is given as a value.", "The remaining notes are on the crystal's structure and ground state.", "The crystal lies 65 meV per atom above another structure of this formula, a measured one (COD 4102905) in space group P2_1/c, made of separate As₄S₄ molecules.", "In r²SCAN+rVV10, a gap as narrow as this crystal's is often half the real one, or less."]}, "run_times": {"this_property": ["Our DFT code, r²SCAN+rVV10 single point with density of states (4 atoms, 567 k-points, 3,468-point k-mesh for the density of states): 13 s on 16 vCPUs (AMD EPYC)."]}}